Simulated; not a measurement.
{"formula": "Hf2Pt2InBi", "space_group": "I-42d", "property": "lattice thermal conductivity", "of": {"temperature_K": 600}, "method": {"name": "the phonons' Boltzmann equation with three-phonon, four-phonon and isotope scattering, and wave-like tunnelling between branches, on forces from r²SCAN", "program": "The DFT code, phono3py 4.13 and FourPhonon 1.3, with our own scripts for the force constants", "known_error": "In our test of r²SCAN near 300 K on 44 crystals that are bonded in three dimensions, it lay typically 13% above single crystals' measured values and 50% above polycrystals', and one in ten was off by a factor of 2."}, "notes": ["The crystal is taken as perfectly ordered, and any mixing of its elements on one kind of site, as in a solid solution, would usually lower the conductivity, and greatly if their masses differ widely.", "The conductivity is a mean over directions, for the perfect lattice as it is at 0 K, whether or not that survives to this temperature.", "The force constants were fitted to the forces in 118 randomly displaced supercells, with Born charges found by perturbation theory with r²SCAN.", "The strongest bonds set the cubic forces' share, which says little of a loosely held atom.", "The carriers' medians are weighted by the heat that each mode carries, and that of the free path needn't be the product of the other two. These medians follow whichever modes still carry the heat, so more scattering can raise them.", "Branches are counted from the lowest at each wavevector.", "The phonons' mesh has 810 wavevectors, and a listed mode's share of the heat is that of all its equivalent wavevectors together. The modes nearest Γ also stand for the longer waves that the mesh misses, so their shares, and those of the lowest frequencies, depend on the mesh.", "Tunnelling between branches is in the conductivity, and is left out of the shares of the heat and of the medians.", "Wavevectors q are in the reciprocal axes of the conventional cell.", "The vibrations are calculated without spin–orbit coupling, which can shift them with such heavy atoms.", "The remaining notes are on the crystal's structure and ground state.", "In an intermetallic compound, boride, carbide or silicide of a transition metal, the gap in r²SCAN can be too wide as well as too narrow.", "With spin–orbit coupling a gap in r²SCAN is usually too narrow, so it needn't be nearer the real one than the gap without."], "structure": {"cell": {"a": 6.408, "c": 12.845}, "sites": [["Hf", "8c", 0, 0, 0.2445], ["Pt", "8d", 0.2455, 0.25, 0.125], ["In", "4a", 0, 0, 0], ["Bi", "4b", 0, 0, 0.5]], "relaxed_in": "r²SCAN", "starting_structure": "a calculated one from the Open Quantum Materials Database"}, "values": {"conductivity_W_per_m_K": 4.2, "conductivity_by_axis_W_per_m_K": {"a": 4.3, "b": 4.3, "c": 4.0}, "isotopically_pure_conductivity_W_per_m_K": 4.2, "conductivity_in_100_nm_grains_W_per_m_K": 2.8, "conductivity_by_axis_within_one_100_nm_grain_W_per_m_K": {"a": 2.9, "b": 2.9, "c": 2.6}, "frequency_below_which_heat_is_carried_in_100_nm_grains_cm-1": {"50%": 57, "90%": 111}, "percent_of_heat_by_the_lowest_three_branches_in_100_nm_grains": 61, "lattice_thermal_diffusivity_mm2_per_s": 2.3, "isochoric_heat_capacity_MJ_per_m3_K": 1.87, "heat_carriers": {"median_free_path_nm": 35, "median_speed_km_per_s": 2.0, "median_lifetime_ps": 14, "percent_of_heat_capacity_that_carries_half_the_heat": 1.1}, "frequency_below_which_heat_is_carried_cm-1": {"50%": 45, "90%": 102}, "percent_of_heat_by_frequency_cm-1": {"0 to 20": 16, "20 to 40": 31, "40 to 60": 19, "60 to 80": 15, "80 to 100": 9, "100 to 120": 6, "over 120": 4}, "percent_of_heat_by_branch": {"1": 26, "2": 19, "3": 28, "4": 3, "5": 3, "6": 2, "7 to 36": 20}, "modes_that_carry_the_most_heat": [{"branch": 3, "at": "q = (1/9, 0, 0)", "equivalent_wavevectors": 4, "frequency_cm-1": 23, "speed_km_per_s": 3.9, "lifetime_ps": 84, "percent_of_heat": 4.8}, {"branch": 3, "at": "q = (1/9, 0, 1/5)", "equivalent_wavevectors": 8, "frequency_cm-1": 31, "speed_km_per_s": 3.9, "lifetime_ps": 37, "percent_of_heat": 3.5}, {"branch": 1, "at": "q = (1/9, 0, 1/5)", "equivalent_wavevectors": 8, "frequency_cm-1": 15, "speed_km_per_s": 2.0, "lifetime_ps": 140, "percent_of_heat": 3.4}, {"branch": 3, "at": "q = (0, 0, 1/5)", "equivalent_wavevectors": 2, "frequency_cm-1": 20, "speed_km_per_s": 3.9, "lifetime_ps": 110, "percent_of_heat": 2.7}, {"branch": 1, "at": "q = (1/9, 0, 0)", "equivalent_wavevectors": 4, "frequency_cm-1": 13, "speed_km_per_s": 2.2, "lifetime_ps": 120, "percent_of_heat": 2.1}, {"branch": 2, "at": "q = (1/9, 0, 0)", "equivalent_wavevectors": 4, "frequency_cm-1": 13, "speed_km_per_s": 2.2, "lifetime_ps": 100, "percent_of_heat": 1.8}, {"branch": 3, "at": "q = (1/9, 1/9, 1/5)", "equivalent_wavevectors": 8, "frequency_cm-1": 39, "speed_km_per_s": 3.9, "lifetime_ps": 20, "percent_of_heat": 1.7}, {"branch": 2, "at": "q = (1/9, 0, 1/5)", "equivalent_wavevectors": 8, "frequency_cm-1": 17, "speed_km_per_s": 2.2, "lifetime_ps": 59, "percent_of_heat": 1.7}], "heat_capacity_weighted_anharmonic_linewidth_percent_of_frequency": 1.1, "cubic_forces_at_classical_thermal_displacements_percent_of_harmonic": 20, "four_phonon_percent_of_heat_carrying_phonons_scattering": 7, "tunnelling_percent_of_conductivity": 5}, "ground_state": {"method": "r²SCAN", "program": "dft", "energy_above_hull_meV_per_atom": 0, "magnetic_order": "none"}, "notes_on_the_results": {"notes": ["The conductivity would be 9% higher without four-phonon scattering, and 1% lower in the relaxation-time approximation.", "Our own correction for the longest sound waves, which phono3py's mesh samples poorly, gives 11% of the conductivity.", "The grains' walls are taken to scatter every phonon. The conductivity in grains includes 0.23 W/(m K) of tunnelling, which was calculated again with the walls' scattering added to the modes' widths. The values by axis within one grain include tunnelling.", "Tunnelling isn't calculated again for the mean values without four-phonon scattering and with one isotope of each element, but is held at 0.23 W/(m K).", "By the fitted force constants, the lowest optical mode at Γ is 79 cm⁻¹, moving the atoms mostly perpendicular to c, with 46% of its kinetic energy on Bi, 31% on Pt and 18% on Hf; and the lowest mode of the waves that double the cell, at the zone-boundary point q = (0, 0, 1), is 51 cm⁻¹, moving the atoms mostly perpendicular to c, with 39% of its kinetic energy on Pt, 27% on Hf, 22% on Bi and 12% on In. A mode can be low because its atoms are heavy, so these shares needn't show which atom is held most loosely.", "A separate calculation of its harmonic spectrum, by frozen waves, found no imaginary mode at its own wavevectors."]}, "run_times": {"this_property": ["Drawing of randomly displaced supercells: 2 s on 4 vCPUs (Intel Xeon).", "r²SCAN single point, 112 runs: from 10 s (36 atoms, 12 k-points) to 78 s (48 atoms, 12 k-points) on 16 vCPUs, summing to 54 min.", "r²SCAN single point, 10 runs (36 atoms, 9 k-points): 36 to 41 s each on 4 vCPUs (AMD EPYC), summing to 6.5 min.", "r²SCAN DFPT permittivity and Born charges with their ground state (12 atoms, 5×5×5 k-mesh, further k-points of its own for the field's response): 52 s on 16 vCPUs (AMD EPYC).", "phono3py and FourPhonon, phonon Boltzmann transport with three-phonon scattering and randomly sampled four-phonon processes, after a fit of force constants to given forces (12 atoms, 810 three-phonon q-points): 3.8 min on 16 vCPUs (AMD EPYC).", "Together these used 16 vCPU-hours."]}}